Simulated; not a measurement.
{"formula": "HfTiAs2", "space_group": "P6_3mc", "property": "surface energy and work function", "of": {"face": "(1 0 -1 0)", "termination": "As (out of HfTiAs), with HfTi (out of HfTiAs) at 1.07 Å and 2 As at 2.15 Å beneath it as cut"}, "method": {"name": "r²SCAN on a slab", "program": "dft", "known_error": "In our r²SCAN tests, work functions were 0.2 eV too low on average and up to 0.7 (37 faces of 16 crystals), and five elements' mean surface energies within 21% of measurement; compounds' are untested."}, "notes": ["The surface stress is rough: in our test on one face of a metal, it went from 0.8 to 1.9 N/m with the mesh and the thickness.", "The cut isn't flat, but goes round some atoms.", "The slab is bare and stoichiometric. A learned potential (PET-OMat) chose its cut and starting positions, from which r²SCAN relaxed it. A reconstruction may have been missed, and no other thickness was tried.", "The values leave out spin–orbit coupling."], "structure": {"cell": {"a": 3.726, "c": 12.346}, "sites": [["Hf", "2b", "1/3", "2/3", 0], ["Ti", "2b", "1/3", "2/3", 0.2654], ["As", "2a", 0, 0, 0.3748], ["As", "2b", "1/3", "2/3", 0.637]], "relaxed_in": "r²SCAN", "starting_structure": "a calculated one from the Open Quantum Materials Database", "slab": {"atoms": 32, "thickness_A": 12.9, "surface_cell": {"a": 3.73, "b": 12.35, "gamma": 90.0}}}, "values": {"surface_energy_J_per_m2": 1.18, "work_function_eV": 4.25, "tensile_surface_stress_averaged_over_directions_N_per_m": 1.0, "outer_atoms_move_out_from_slab_middle_A": {"As": -0.13}}, "ground_state": {"method": "r²SCAN", "program": "dft", "energy_above_hull_meV_per_atom": 0, "magnetic_order": "none"}, "notes_on_the_results": {"notes": ["The cut breaks 8.7 Hf–As (2.65 to 2.74 Å), 8.7 Hf–Hf (3.73 Å), 8.7 Hf–Ti (3.61 Å) and 8.7 Ti–As (2.54 to 2.67 Å) bonds per nm², for the two new faces together."]}, "run_times": {"this_property": ["The learned potential PET-OMat, first guess at the structure, which DFT may not use (8 atoms): 9 s on 4 vCPUs (AMD EPYC).", "The learned potential PET-OMat, screening and relaxations of candidate slabs, 3 runs (at most 112 atoms): from 18 s (1 face) to 2.0 min (13 faces) on 16 vCPUs, summing to 3.1 min.", "r²SCAN relaxation in a fixed cell, 5 runs (cell with vacuum): from 41 s (16 atoms, 60 k-points, 5 steps) to 4.9 min (32 atoms, 30 k-points, 5 steps) on 16 vCPUs, summing to 11 min.", "r²SCAN relaxation in a fixed cell (8 atoms, 100 k-points, cell with vacuum, 5 steps): 32 s on 4 vCPUs (Intel Xeon).", "r²SCAN single point, 6 runs: from 19 s (16 atoms, 135 k-points, cell with vacuum) to 4.9 min (32 atoms, 75 k-points, cell with vacuum) on 16 vCPUs, summing to 12 min.", "r²SCAN single point, 4 runs (8 atoms): from 49 s (225 k-points, cell with vacuum) to 5.0 min (1,575 k-points) on 4 vCPUs (Intel Xeon), summing to 10 min.", "Together these used 7.8 vCPU-hours.", "These runs were for 6 cuts of its faces together."]}}